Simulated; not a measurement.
{"formula": "LaCoPd2Ga4", "space_group": "R-3m", "property": "orbital make-up of the electronic states", "method": {"name": "r²SCAN, with Löwdin's projections of the states", "program": "our DFT code", "known_error": "In our tests on 61 crystals, our DFT code and VASP agreed within 0.05 eV on a centre and 1 point on a share nine times in ten, but another choice of orbitals often changes a share by 10 to 60% of itself, and typically moves a centre by 0.1 eV, or by 0.3 for an early metal's d and 0.7 for a metal's p."}, "notes": ["Our DFT code projects the states on free atoms' orbitals, made orthogonal by Löwdin's method, and our own script averages over energy, so counts and shares are approximate.", "A shell's centre is the mean energy of the middle 80% of its filled states, over all its element's atoms, and its marks are the means around their 10% and 90% points. Its count includes its share of the bonds, so a formally empty shell has one too.", "Energies are from the Fermi level, and states are counted down to −12 eV, or −17 for La 5d, Ga 4s and Ga 4p. A shell may have gaps between its marks, so its centre is a mean and needn't be a level. Weight in a distant band can pull a mark far out, and the centre too.", "Densities of states are of both spins, and are converged to about 5%, except beside narrow peaks and in dips. Those at the Fermi level are averaged over about 0.1 eV, so beside a steep edge they take in its tail.", "The rest of the states lies in shells that aren't named, such as most elements' outer s, or in no orbital, as between the atoms. Most metals' empty p shells aren't projected on, so their neighbours' counts and shares take in part of that weight.", "The d shell of La is wide enough to take in part of the neighbours' states, so its weight in the filled states and at the Fermi level can be too high.", "The f shell of La is empty in the free atom, so its count is mixed in from other states, and its weight in the filled states and at the Fermi level depends much on the projection.", "The remaining notes are on the crystal's structure and ground state.", "r²SCAN puts the magnetic metals Cr, Fe and Co too low in energy beside many of their compounds, so one that has been made can seem unstable, most of all where that element is among its competing phases.", "r²SCAN can give a metal moments that are too large, or that the real one lacks, and can choose the wrong order."], "caution": "The crystal's structure or ground state is in some doubt; see the notes after the results.", "values": {"filled_shells": {"La 5d": {"electrons_per_atom": 2.1, "centre_eV": -1.99, "lower_mark_eV": -6.2, "upper_mark_eV": -0.3}, "La 4f": {"electrons_per_atom": 0.1, "centre_eV": -1.43, "lower_mark_eV": -4.6, "upper_mark_eV": -0.1}, "Co 3d": {"electrons_per_atom": 7.9, "centre_eV": -2.27, "lower_mark_eV": -4.3, "upper_mark_eV": -0.9}, "Pd 4d": {"electrons_per_atom": 9.2, "centre_eV": -3.76, "lower_mark_eV": -5.6, "upper_mark_eV": -2.1}, "Ga 4s": {"electrons_per_atom": 1.1, "centre_eV": -6.85, "lower_mark_eV": -9.6, "upper_mark_eV": -2.1}, "Ga 4p": {"electrons_per_atom": 2.2, "centre_eV": -3.47, "lower_mark_eV": -8.0, "upper_mark_eV": -0.7}}, "states_at_the_fermi_level_per_eV_per_atom": 0.41, "mean_states_per_eV_per_atom_in_ranges_from_the_fermi_level": {"−1.5 to 0 eV": 0.54, "−0.3 to 0 eV": 0.4, "0 to 0.3 eV": 0.43, "0 to 1.5 eV": 0.42}, "shares_at_the_fermi_level_percent": {"Ga 4p": 34, "La 5d": 21, "Co 3d": 20, "Pd 4d": 12, "Ga 4s": 4, "La 4f": 3, "the rest": 6}, "states_at_the_fermi_level_per_eV_per_atom_of_its_element": {"La 5d": 0.68, "La 4f": 0.11, "Co 3d": 0.67, "Pd 4d": 0.19, "Ga 4s": 0.032, "Ga 4p": 0.27}}, "structure": {"cell": {"a": 4.24, "c": 26.858}, "sites": [["La", "3a", 0, 0, 0], ["Co", "3b", 0, 0, 0.5], ["Pd", "6c", 0, 0, 0.2321], ["Ga", "6c", 0, 0, 0.1346], ["Ga", "6c", 0, 0, 0.4062]], "relaxed_in": "r²SCAN", "starting_structure": "a calculated one from the Alexandria database"}, "ground_state": {"method": "r²SCAN", "program": "our DFT code", "energy_above_hull_meV_per_atom": 92, "magnetic_order": "antiferromagnetic"}, "notes_on_the_results": {"notes": ["Within 1.5 eV of the Fermi level the density of states, per eV and atom and averaged over about 0.1 eV, is highest (1.00) at the lower end of that range. Within 1.5 eV of the Fermi level it is lowest (0.32) at +0.45 eV.", "The remaining notes are on the crystal's structure and ground state.", "In its magnetic order, a distortion strains the crystal by up to 0.5% and shifts atoms by up to 0.01 Å, which is averaged out in the structure that is given."]}, "run_times": {"this_property": ["Our DFT code, r²SCAN single point with density of states (16 atoms, 405 k-points, 2,304-point k-mesh for the density of states, spin-polarised): 2.9 min on 16 vCPUs (AMD EPYC)."]}}